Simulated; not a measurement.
{"formula": "GaHfCl5", "space_group": "C2/c", "property": "orbital make-up of the electronic states", "method": {"name": "r²SCAN+rVV10, with Löwdin's projections of the states", "program": "our DFT code", "known_error": "In our tests on 61 crystals, our DFT code and VASP agreed within 0.05 eV on a centre and 1 point on a share nine times in ten, but another choice of orbitals often changes a share by 10 to 60% of itself, and typically moves a centre by 0.1 eV, or by 0.3 for an early metal's d and 0.7 for a metal's p."}, "notes": ["Our DFT code projects the states on free atoms' orbitals, made orthogonal by Löwdin's method, and our own script averages over energy, so counts and shares are approximate.", "A shell's centre is the mean energy of the middle 80% of its filled states, over all its element's atoms, and its marks are the means around their 10% and 90% points. Its count includes its share of the bonds, so a formally empty shell has one too.", "Energies are from the valence-band top, and states are counted down to −17 eV. A shell may have gaps between its marks, so its centre is a mean and needn't be a level. Weight in a distant band can pull a mark far out, and the centre too.", "The shares of the highest filled and the lowest empty state are means over any states that are degenerate with them. Those within 0.3 eV can differ, since a flatter band nearby can outweigh that state.", "The rest of the states lies in shells that aren't named, such as most elements' outer s, or in no orbital, as between the atoms. Most metals' empty p shells aren't projected on, so their neighbours' counts and shares take in part of that weight.", "These states are calculated without spin–orbit coupling, which would split Hf 5d.", "The remaining notes are on the crystal's structure and ground state.", "The gap of a halide in r²SCAN+rVV10 is typically 25 to 35% too narrow, by our tests."], "structure": {"cell": {"a": 11.208, "b": 8.031, "c": 9.608, "beta": 113.25}, "sites": [["Ga", "4e", 0, 0.4928, 0.25], ["Hf", "4a", 0, 0, 0], ["Cl", "4e", 0, 0.0963, 0.25], ["Cl", "8f", 0.0873, 0.2728, 0.9822], ["Cl", "8f", 0.2156, 0.1081, 0.6294]], "relaxed_in": "r²SCAN+rVV10", "starting_structure": "a calculated one from the Alexandria database"}, "values": {"filled_shells": {"Ga 4s": {"electrons_per_atom": 2.0, "centre_eV": -2.33, "lower_mark_eV": -4.9, "upper_mark_eV": -0.1}, "Ga 4p": {"electrons_per_atom": 0.8, "centre_eV": null, "lower_mark_eV": null, "upper_mark_eV": -1.4}, "Hf 5d": {"electrons_per_atom": 2.4, "centre_eV": null, "lower_mark_eV": null, "upper_mark_eV": -1.8}, "Cl 3p": {"electrons_per_atom": 5.4, "centre_eV": -2.44, "lower_mark_eV": -4.3, "upper_mark_eV": -1.1}}, "shares_within_0.3_eV_of_the_valence_band_top_percent": {"Cl 3p": 54, "Ga 4s": 41, "Hf 5d": 2, "Ga 4p": 2, "the rest": 2}, "shares_within_0.3_eV_of_the_conduction_band_bottom_percent": {"Hf 5d": 77, "Cl 3p": 12, "Ga 4p": 7, "the rest": 4}, "shares_of_the_highest_filled_state_percent": {"Cl 3p": 54, "Ga 4s": 43, "Ga 4p": 1, "the rest": 2}, "shares_of_the_lowest_empty_state_percent": {"Hf 5d": 75, "Ga 4p": 13, "Cl 3p": 8, "the rest": 5}}, "ground_state": {"method": "r²SCAN+rVV10", "program": "our DFT code", "energy_above_hull_meV_per_atom": 98, "magnetic_order": "none"}, "notes_on_the_results": {"notes": ["Part of Ga 4p lies far down, among the s bands, which pull its lower mark down to −14.7 eV, and can pull its centre too, which comes out at −5.25 eV, so neither is given as a value.", "Part of Hf 5d lies far down, among the s bands, which pull its lower mark down to −14.5 eV, and can pull its centre too, which comes out at −4.54 eV, so neither is given as a value."]}, "run_times": {"this_property": ["Our DFT code, r²SCAN+rVV10 single point with density of states (14 atoms, 48 k-points, 567-point k-mesh for the density of states): 61 s on 16 vCPUs (Intel Xeon)."]}}